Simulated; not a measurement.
{"formula": "PaHfMoO6", "space_group": "P-31c", "property": "Bader charges", "method": {"name": "r²SCAN+U (U = 2.7 eV on Mo), with Bader's analysis of the density", "program": "our DFT code", "known_error": "In our tests on over 100 crystals, our DFT code's and VASP's mean charges of an element differed by 0.01 e in the median, and by about 0.3 e at most, in perchlorates, where our DFT code's match a calculation with all the electrons."}, "notes": ["A Bader charge is not an oxidation state: in a salt it's usually smaller, and in an alloy it also counts how the atoms share the space.", "Our own script averages the atoms' charges, and gives any maximum of the density on a bond between two like atoms of a non-metal or metalloid to those atoms.", "The values leave out spin–orbit coupling.", "The remaining notes are on the crystal's structure and ground state.", "Few compounds of Pa have been made, so a missing competing phase is likelier than usual.", "In r²SCAN+U, our DFT code puts Mo₂O₃, of which our lists have no measured sample, 0.2 eV per Mo below a mixture of Mo and MoO₂, with the metal at its fitted energy. VASP, whose U acts on other orbitals, puts it 0.1 eV above. So the energy of a reaction in which trivalent Mo changes its valence is unsure by a few tenths of an eV per Mo, which can bear on the energy above the hull.", "The gap in r²SCAN+U may be too narrow, but a U on Mo or W can also open a gap in a crystal that is really a metal.", "r²SCAN+U can choose the wrong magnetic order, or give one to a crystal that really has none."], "structure": {"cell": {"a": 5.593, "c": 8.717}, "sites": [["Pa", "2c", "1/3", "2/3", 0.25], ["Hf", "2d", "2/3", "1/3", 0.25], ["Mo", "2b", 0, 0, 0], ["O", "12i", 0.0134, 0.3424, 0.6291]], "relaxed_in": "r²SCAN+U (U = 2.7 eV on Mo)", "starting_structure": "a calculated one from the Alexandria database"}, "values": {"mean_charges_e": {"Pa": 2.93, "Hf": 2.67, "Mo": 2.05, "O": -1.28}, "mean_basin_volumes_Å3": {"Pa": 15.8, "Hf": 10.1, "Mo": 13.5, "O": 13.1}}, "ground_state": {"method": "r²SCAN+U", "program": "our DFT code", "energy_above_hull_meV_per_atom": 165, "magnetic_order": "antiferromagnetic"}, "run_times": {"this_property": ["Our DFT code, r²SCAN+U single point with Bader charges (18 atoms, 245 k-points, spin-polarised): 24 s on 16 vCPUs (AMD EPYC)."]}}